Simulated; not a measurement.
{"formula": "VPd3", "space_group": "I4/mmm", "property": "pair of antisites", "of": {"defect": "Pd and V on each other's sites", "charge": 0}, "method": {"name": "r²SCAN supercell, relaxed in a fixed cell", "program": "dft", "known_error": "It wasn't checked against measurement; in seven tests a larger cell changed it by up to 0.34 eV, and may change it by more where the two atoms aren't neighbours or leave their sites."}, "notes": ["Two nearby atoms of unlike elements, from among Pd and V, were exchanged in an antiferromagnetic supercell of 64 atoms that repeats every 10.9 Å, and all atoms were relaxed in the fixed cell.", "An element's sites are numbered in the order in which the structure lists them.", "The remaining notes are on the crystal's structure and ground state.", "r²SCAN can give a metal moments that are too large, or that the real one lacks, and can choose the wrong order."], "structure": {"cell": {"a": 3.849, "c": 7.827}, "sites": [["V", "2a", 0, 0, 0], ["Pd", "2b", 0, 0, 0.5], ["Pd", "4d", 0, 0.5, 0.25]], "relaxed_in": "r²SCAN", "starting_structure": "a measured one from the Crystallography Open Database"}, "values": {"energy_to_exchange_two_nearby_atoms_eV": 0.5}, "ground_state": {"method": "r²SCAN", "program": "dft", "energy_above_hull_meV_per_atom": 0, "magnetic_order": "antiferromagnetic"}, "notes_on_the_results": {"notes": ["The cheapest pair is Pd1–V (2.72 Å), whose exchange takes 0.50 eV.", "The mean distance to the atoms that were nearest to each site goes from 2.74 to 2.72 Å with V on Pd1's site (3 V and 9 Pd, which end at 2.64 to 2.85 Å) and from 2.74 to 2.75 Å with Pd on V's site (1 V and 11 Pd, which end at 2.64 to 2.79 Å).", "The exchanged atoms' moments: V +1.7 μB, against +1.6 on its own site. Each is counted in a sphere whose size follows the atom's shortest bond, so part of a change can come from that. It has a net moment of 0.78 μB.", "A learned potential (PET-OMat) gave DFT its first guesses, and found no other low minimum by pushing the atoms around this pair, leaving aside any in which it goes back. Also relaxed: Pd2–V (2.74 Å), 0.08 eV higher."]}, "run_times": {"this_property": ["The learned potential PET-OMat, relaxations of a supercell with an antisite pair (64 atoms, 2 defect positions): 19 s on 16 vCPUs (Intel Xeon).", "r²SCAN relaxation in a fixed cell, 4 runs (64 atoms, 16 k-points, spin-polarised, 4 steps): 3.0 to 8.2 min each on 16 vCPUs (AMD EPYC), summing to 22 min.", "r²SCAN single point, 7 runs (spin-polarised): from 23 s (8 atoms, 1,440 k-points) to 6.1 min (64 atoms, 16 k-points) on 16 vCPUs (AMD EPYC), summing to 23 min.", "r²SCAN single point (8 atoms, 128 k-points, spin-polarised): 11 s on 4 vCPUs (AMD EPYC).", "r²SCAN single point, 2 runs (64 atoms, 180 k-points, spin-polarised): 9.7 to 55 min each on 32 vCPUs.", "Together these used 47 vCPU-hours.", "Its runs, timed or not, include those on the perfect crystal."]}}